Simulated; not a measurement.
{"formula": "Sc2Ag4In3", "space_group": "P-3m1", "property": "electric field gradients and quadrupole couplings", "method": {"name": "r²SCAN", "program": "dft", "known_error": "In our tests on 74 crystals, 83 quadrupole couplings of various elements lay typically 10% from the measured ones, and within 25% four times in five, though small ones can be far off."}, "notes": ["The gradients are for atoms at rest. Vzz is the tensor's principal value of largest size. A coupling is the size of eQVzz/h, for the isotope's tabulated quadrupole moment Q (Stone, IAEA, INDC(NDS)-0833, 2021). A site's number counts its element's sites in the structure's order.", "Spin–orbit coupling is left out, which can move the gradients at and beside In. In our tests it moved some heavy elements' by next to nothing, and Bi's in Bi₂Se₃ by over half."], "caution": "Some of these results are doubtful; see the notes after them.", "structure": {"cell": {"a": 4.821, "c": 8.886}, "sites": [["Sc", "2d", "1/3", "2/3", 0.2153], ["Ag", "2c", 0, 0, 0.3284], ["Ag", "2d", "1/3", "2/3", 0.8935], ["In", "1a", 0, 0, 0], ["In", "2d", "1/3", "2/3", 0.5712]], "relaxed_in": "r²SCAN", "starting_structure": "a calculated one from the Alexandria database"}, "values": {"sites": {"Sc": {"Vzz_1e21_V_per_m2": -0.28, "asymmetry": 0.0, "isotope": "45Sc", "quadrupole_coupling_size_MHz": 1.5, "highest_NQR_line_MHz": 0.321}, "Ag1": {"Vzz_1e21_V_per_m2": 0.12, "asymmetry": 0.0}, "Ag2": {"Vzz_1e21_V_per_m2": 0.82, "asymmetry": 0.0}, "In1": {"Vzz_1e21_V_per_m2": 5.58, "asymmetry": 0.0, "Vzz_axis": "along c (towards a neighbouring Ag)", "isotope": "115In", "quadrupole_coupling_size_MHz": 104, "highest_NQR_line_MHz": 17.3}, "In2": {"Vzz_1e21_V_per_m2": -8.43, "asymmetry": 0.0, "Vzz_axis": "along c (along its bonds to Ag and Sc)", "isotope": "115In", "quadrupole_coupling_size_MHz": 157, "highest_NQR_line_MHz": 26.2}}}, "ground_state": {"method": "r²SCAN", "program": "dft", "energy_above_hull_meV_per_atom": 63, "magnetic_order": "none"}, "notes_on_the_results": {"notes": ["By Löwdin's projections, In1's p orbital along the axis of Vzz holds 0.90 electrons, and the two across it 1.02 each on average; In2's p orbital along the axis of Vzz holds 0.98 electrons, and the two across it 0.80 each on average. These counts move charge from anions to cations, so they compare only between sites with like neighbours, and to about 0.03 electron. In our tests an imbalance of under 0.2 electron followed the gradient poorly.", "At Sc, Ag1 and Ag2, a coarser mesh of k-points may change the gradient by up to a quarter, or by 0.04 × 10²¹ V/m² where it is small."]}, "run_times": {"this_property": ["r²SCAN single point with electric field gradients, 2 runs (9 atoms): 9 s (1,183 k-points) and 14 s (2,890 k-points) on 16 vCPUs (AMD EPYC).", "r²SCAN single point (9 atoms, 576 k-points): 19 s on 4 vCPUs (AMD EPYC).", "Together these used 7.4 vCPU-minutes."]}}